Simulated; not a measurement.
{"formula": "Sr2AgIn6", "space_group": "P-3m1", "property": "electric field gradients and quadrupole couplings", "method": {"name": "r²SCAN", "program": "dft", "known_error": "In our tests on 74 crystals, 83 quadrupole couplings of various elements lay typically 10% from the measured ones, and within 25% four times in five, though small ones can be far off."}, "notes": ["The gradients are for atoms at rest. Vzz is the tensor's principal value of largest size. A coupling is the size of eQVzz/h, for the isotope's tabulated quadrupole moment Q (Stone, IAEA, INDC(NDS)-0833, 2021).", "Spin–orbit coupling is left out, which can move the gradients at and beside In. In our tests it moved some heavy elements' by next to nothing, and Bi's in Bi₂Se₃ by over half."], "caution": "Some of these results are doubtful; see the notes after them.", "structure": {"cell": {"a": 6.565, "c": 6.556}, "sites": [["Sr", "2d", "1/3", "2/3", 0.1419], ["Ag", "1a", 0, 0, 0], ["In", "6i", 0.1731, 0.8269, 0.6756]], "relaxed_in": "r²SCAN", "starting_structure": "a calculated one from the Alexandria database"}, "values": {"sites": {"Sr": {"Vzz_1e21_V_per_m2": 1.71, "asymmetry": 0.0, "isotope": "87Sr", "quadrupole_coupling_size_MHz": 12.6, "highest_NQR_line_MHz": 2.1}, "Ag": {"Vzz_1e21_V_per_m2": -1.2, "asymmetry": 0.0}, "In": {"Vzz_1e21_V_per_m2": 6.77, "asymmetry": 0.9, "Vzz_axis": "at 38° to its shortest bond (to Ag)", "isotope": "115In", "quadrupole_coupling_size_MHz": 126, "highest_NQR_line_MHz": 19.6}}}, "ground_state": {"method": "r²SCAN", "program": "dft", "energy_above_hull_meV_per_atom": 44, "magnetic_order": "none"}, "notes_on_the_results": {"notes": ["By Löwdin's projections, In's p orbital along the axis of Vzz holds 0.61 electrons, and the two across it 0.73 each on average. These counts move charge from anions to cations, so they compare only between sites with like neighbours, and to about 0.03 electron. In our tests an imbalance of under 0.2 electron followed the gradient poorly.", "At Sr and Ag, a coarser mesh of k-points may change the gradient by up to a quarter, or by 0.04 × 10²¹ V/m² where it is small.", "Where the asymmetry is near 1, Vzz's sign and axis say little."]}, "run_times": {"this_property": ["r²SCAN single point with electric field gradients, 2 runs (9 atoms): 11 s (900 k-points) and 21 s (13×13×13 k-mesh) on 16 vCPUs (AMD EPYC).", "r²SCAN single point (9 atoms, 486 k-points): 34 s on 4 vCPUs (AMD EPYC).", "Together these used 11 vCPU-minutes."]}}